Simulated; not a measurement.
{"formula": "CaSb3O(PO4)3", "space_group": "P2_1/m", "property": "relaxed structure and formation energy", "method": {"name": "r²SCAN", "program": "dft", "known_error": "On oxides and halides in our tests, it missed measured formation enthalpies by 0.07 eV per atom and volumes by 1% on average. Its competing phases and elements may have used any of our builds. Put on one zero, their energies agreed within 0.13 meV per atom in nine of ten, but about one magnetic run in fifty ended in another state."}, "notes": ["DFT took every step of the relaxation. No distortion of lower symmetry was looked for, except any that an order of spins or orbitals brings, so the crystal may be unstable against one.", "The values with spin–orbit coupling rest on a further run, with no atom moved. All the others leave it out.", "The hull is built from a list of measured and predicted phases of these elements, in the same method. Most of those were relaxed by a learned potential and then loosely by DFT, which in a few left the potential's cell as it was.", "A label such as Sb1 counts that element's sites, in the structure's order.", "The formation energy is relative to fcc Ca, rhombohedral Sb, black P (measured enthalpies usually start from red P or else from white P, which lies higher) and O₂ molecules.", "Our list of phases has no other structure of this formula, so none was compared.", "The relaxed crystal is itself among the listed phases, one from the Materials Project.", "The gap in r²SCAN is typically 20 to 30% too narrow, by our tests."], "caution": "Some of these results are doubtful; see the notes after them.", "values": {"formation_energy_eV_per_atom": -2.079, "energy_above_hull_meV_per_atom": 138, "cohesive_energy_eV_per_atom": 4.92, "band_gap_eV": 2.53, "gap_is_direct": true, "least_direct_gap_eV": 2.53, "density_g_per_cm3": 3.86, "volume_Å3_per_atom": 15.19, "magnetic_order": "none", "formation_energy_with_spin_orbit_eV_per_atom": -2.072, "band_gap_with_spin_orbit_eV": 2.47, "least_direct_gap_with_spin_orbit_eV": 2.47, "dimensions_of_bonding": 3, "is_polar": false, "nearest_neighbours_Å": {"P–O": 1.52, "Sb–O": 1.95, "Ca–O": 2.23}, "neighbours": {"Ca": "7 O (1 at 2.23 and 6 at 2.58 to 2.97 Å) [2 more O at 3.50 Å]", "Sb1": "6 O (2 at 2.24, 2 at 2.28 and 2 at 2.29 Å) [SbO₆ octahedron, angles 82 to 98°]", "Sb2": "4 O (1 at 1.95, 1 at 2.04 and 2 at 2.24 Å) [SbO₄, with angles of 90, 93, 100 and 173°; 1 more O at 2.87 Å]", "Sb3": "5 O at 1.99 to 2.28 Å", "P1, P2 and P3": "4 O at 1.52 to 1.56 Å", "O1, O3, O5 and O6": "1 P at 1.52 to 1.55 Å and 1 Sb at 1.99 to 2.18 Å (P–O–Sb 135 to 166°)", "O2": "3 Sb (1 at 1.95 and 2 at 2.28 Å)", "O4": "1 P at 1.52 Å and 1 Ca at 2.23 Å", "O7": "1 P at 1.56 Å and 2 Sb at 2.29 Å", "O8 and O10": "1 P at 1.54 to 1.55 Å, 1 Sb at 2.24 Å (P–O–Sb 132 to 138°) and 1 Ca at 2.68 to 2.97 Å", "O9": "1 P at 1.54 Å, 1 Sb at 2.28 Å (P–O–Sb 134°) and 1 Ca at 2.58 Å"}, "shortest_distances_of_other_pairs_Å": {"Ca–P": 3.23, "Sb–Sb": 3.44}, "lowest_mixture_of_other_formulas": [{"formula": "SbPO4", "space_group": "P2_1/m", "share_of_atoms": 0.6, "formation_energy_eV_per_atom": -2.025, "structure_is_from": "the Materials Project"}, {"formula": "Ca2P2O7", "space_group": "P4_1", "share_of_atoms": 0.275, "formation_energy_eV_per_atom": -3.003}, {"formula": "Sb2O3", "space_group": "Fd-3m", "share_of_atoms": 0.125, "formation_energy_eV_per_atom": -1.406, "structure_is_from": "the Materials Project"}], "energy_above_that_mixture_meV_per_atom": 138, "lower_form_from_a_second_start": {"space_group": "P2_1/m", "cell": {"a": 9.317, "b": 6.736, "c": 11.421, "beta": 121.98}, "sites": [["Ca", "2e", 0.2288, 0.25, 0.8329], ["Sb", "2a", 0, 0, 0], ["Sb", "2e", 0.3428, 0.25, 0.3402], ["Sb", "2e", 0.7604, 0.25, 0.3726], ["P", "2e", 0.1734, 0.25, 0.5425], ["P", "2e", 0.6849, 0.25, 0.0369], ["P", "2e", 0.8102, 0.25, 0.6893], ["O", "2e", -0.0037, 0.25, 0.4098], ["O", "2e", 0.1374, 0.25, 0.1522], ["O", "2e", 0.2988, 0.25, 0.4945], ["O", "2e", 0.5062, 0.25, -0.0853], ["O", "2e", 0.6791, 0.25, 0.1705], ["O", "2e", 0.9115, 0.25, 0.6196], ["O", "2e", 0.9567, 0.25, 0.8489], ["O", "4f", 0.216, 0.5586, 0.9577], ["O", "4f", 0.2026, 0.0713, 0.6359], ["O", "4f", 0.2982, 0.5658, 0.3387]]}}, "structure": {"cell": {"a": 8.326, "b": 6.89, "c": 10.958, "beta": 104.79}, "sites": [["Ca", "2e", 0.3789, 0.25, 0.8046], ["Sb", "2a", 0, 0, 0], ["Sb", "2e", 0.3449, 0.25, 0.2453], ["Sb", "2e", 0.7482, 0.25, 0.4304], ["P", "2e", 0.1742, 0.25, 0.5111], ["P", "2e", 0.6903, 0.25, 0.0941], ["P", "2e", 0.7532, 0.25, 0.7445], ["O", "2e", -0.0103, 0.25, 0.4384], ["O", "2e", 0.1279, 0.25, 0.1244], ["O", "2e", 0.2724, 0.25, 0.4098], ["O", "2e", 0.515, 0.25, 0.0085], ["O", "2e", 0.6854, 0.25, 0.2342], ["O", "2e", 0.8352, 0.25, 0.6359], ["O", "2e", 0.9024, 0.25, 0.8642], ["O", "4f", 0.2199, 0.5587, 0.9232], ["O", "4f", 0.224, 0.0744, 0.6003], ["O", "4f", 0.3609, 0.5751, 0.2509]], "relaxed_in": "r²SCAN", "before_relaxation": {"source": "a calculated one from the Materials Project", "space_group": "P2_1/m", "cell": {"a": 8.205, "b": 6.978, "c": 11.17, "beta": 102.12}, "sites": [["Ca", "2e", 0.3743, 0.25, 0.8223], ["Sb", "2a", 0, 0, 0], ["Sb", "2e", 0.3513, 0.25, 0.2306], ["Sb", "2e", 0.7607, 0.25, 0.4392], ["P", "2e", 0.1918, 0.25, 0.5135], ["P", "2e", 0.6851, 0.25, 0.1062], ["P", "2e", 0.7387, 0.25, 0.7631], ["O", "2e", 0.0067, 0.25, 0.4387], ["O", "2e", 0.1298, 0.25, 0.1123], ["O", "2e", 0.3022, 0.25, 0.4163], ["O", "2e", 0.5046, 0.25, 0.031], ["O", "2e", 0.677, 0.25, 0.2446], ["O", "2e", 0.8058, 0.25, 0.6466], ["O", "2e", 0.8996, 0.25, 0.8702], ["O", "4f", 0.2252, 0.5588, 0.9143], ["O", "4f", 0.2289, 0.0743, 0.6007], ["O", "4f", 0.3747, 0.577, 0.2201]]}}, "notes_on_the_results": {"notes": ["Through its 7 O, Ca shares edges with 2 P, and corners with 6 Sb and 3 P. Through its 6 O, Sb1 shares edges with 2 Sb, and corners with 2 Ca, 2 Sb (Sb–O–Sb 128°) and 4 P. Through its 4 O, Sb2 shares corners with 2 Ca, 2 Sb (Sb–O–Sb 128°) and 3 P. Through its 5 O, Sb3 shares corners with 2 Ca and 5 P. Through its 4 O, P1 shares an edge with 1 Ca, and corners with 4 Sb. Through its 4 O, P2 shares corners with 3 Ca and 3 Sb. Through its 4 O, P3 shares an edge with 1 Ca, and corners with 5 Sb.", "Started from a learned potential's guess instead, DFT relaxes the crystal into another form, with space group P2_1/m and 15.20 Å³ per atom, which is 39 meV per atom lower, and which the energy above the hull doesn't count.", "Neighbours in that form: Ca has 7 O at 2.23 to 2.65 Å. Sb1 has 6 O (2 at 2.27, 2 at 2.29 and 2 at 2.34 Å) [SbO₆ octahedron, angles 78 to 102°]. Sb2 has 4 O (1 at 1.98, 1 at 2.01 and 2 at 2.17 Å) [SbO₄, all to one side, with angles of 83, 85, 115 and 158°]. Sb3 has 5 O (2 at 2.01, 2 at 2.20 and 1 at 2.39 Å). P1, P2 and P3 have 4 O at 1.50 to 1.60 Å. O1, O3, O5 and O10 have 1 P at 1.52 to 1.56 Å and 1 Sb at 2.01 to 2.17 Å (P–O–Sb 134 to 160°). O2 has 3 Sb (1 at 1.98 and 2 at 2.27 Å). O4 has 1 P at 1.50 Å and 1 Ca at 2.23 Å. O6, O8 and O9 have 1 P at 1.52 to 1.57 Å, 1 Sb at 2.20 to 2.39 Å and 1 Ca at 2.45 to 2.65 Å. O7 has 1 P at 1.60 Å, 2 Sb at 2.29 Å and 1 Ca at 2.64 Å. The shortest Sb–Sb distance is 3.37 Å and Ca–Sb 3.92 Å.", "The other values and the later notes are of the crystal, and not of that form.", "No moments survive from a start with parallel spins.", "The band gap is direct, at the zone-boundary point k = (0, 0, 0.5). The valence bands are as high at Γ, to within 0.01 eV. Here k is in the reciprocal axes of the conventional cell."]}, "run_times": {"relaxation_and_ground_state": ["The learned potential PET-MAD, first guess at the structure, which DFT may not use (40 atoms): 19 s on 4 vCPUs (Intel Xeon).", "r²SCAN single point, 4 runs (40 atoms): from 16 s (18 k-points, spin-polarised) to 40 s (72 k-points) on 16 vCPUs, summing to 94 s.", "r²SCAN single point (40 atoms, 12 k-points): 37 s on 4 vCPUs (Intel Xeon).", "r²SCAN relaxation, 4 runs (40 atoms): from 12 s (18 k-points, 2 steps) to 44 s (18 k-points, 19 steps) on 16 vCPUs, summing to 91 s.", "r²SCAN single point with band energies, 2 runs (40 atoms, 18 k-points): 14 s (bands at 28 k-points) and 35 s (bands at 69 k-points) on 16 vCPUs (AMD EPYC).", "r²SCAN+SOC single point with band energies (40 atoms, 12 k-points, bands at 11 k-points): 33 s on 16 vCPUs (AMD EPYC).", "Together these used 75 vCPU-minutes."]}}